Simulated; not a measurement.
{"formula": "MnPd2O6", "space_group": "P-31m", "property": "electronic permittivity and Born charges", "method": {"name": "HSE06 perturbation theory, with the ions held, on the structure from r²SCAN+rVV10, in its magnetic order", "program": "dft", "known_error": "In our tests of HSE06 on 15 magnetic insulators, beside four in which it gave no value or didn't finish, the electronic permittivity was typically 6% from the measured one, and no crystal's mean error was much over 10%, except in two compounds of Eu, whose values were 20 and 51% too high, but no tested crystal was made of layers or chains."}, "notes": ["The indices and the reflectance, at normal incidence, hold well below the gap and above the vibrations, and the polarisability is by Clausius and Mossotti's relation. A single permittivity is a mean over directions, and the single index and the reflectance follow from the mean electronic permittivity. The principal indices are listed lowest first, and the birefringence is their spread.", "Tensors have x along a and y in the plane of a and b, and a Born tensor is that of the atom at its site's listed position, with a row for each direction of the field.", "The structure's stability wasn't tested in HSE06.", "The remaining notes are on the crystal's structure and ground state.", "Without a U, the gap in r²SCAN+rVV10 of a compound with moments on an open d shell can be several times too narrow.", "r²SCAN+rVV10 can choose the wrong magnetic order, or give one to a crystal that really has none."], "caution": "Some of these results are doubtful; see the notes after them.", "values": {"electronic_permittivity": 7.83, "refractive_index": 2.8, "principal_refractive_indices": [1.841, 3.17, 3.17], "birefringence": 1.329, "reflectance_below_the_gap": 0.224, "electronic_polarisability_Å3_per_formula_unit": 16.3, "electronic_permittivity_tensor": [[10.0, 0, 0], [0, 10.0, 0], [0, 0, 3.39]], "born_charges_e": [{"site": "Mn", "mean": 4.65, "tensor": [[6.37, 0, 0], [0, 6.37, 0], [0, 0, 1.19]]}, {"site": "Pd", "mean": 3.78, "tensor": [[5.19, 0, 0], [0, 5.19, 0], [0, 0, 0.97]]}, {"site": "O", "mean": -2.03, "tensor": [[-2.81, 0, -0.05], [0, -2.77, 0], [0.09, 0, -0.52]]}]}, "structure": {"cell": {"a": 5.163, "c": 4.27}, "sites": [["Mn", "1a", 0, 0, 0], ["Pd", "2c", "1/3", "2/3", 0], ["O", "6k", 0.3208, 0, 0.2256]], "relaxed_in": "r²SCAN+rVV10", "starting_structure": "a calculated one from the Alexandria database"}, "ground_state": {"method": "r²SCAN+rVV10", "program": "dft", "energy_above_hull_meV_per_atom": 70, "magnetic_order": "ferromagnetic", "kind_of_order_is_decided_in_this_method": false}, "notes_on_the_results": {"notes": ["Where the gap without exact exchange is narrow or closed, as it is here, HSE06's electronic permittivity can be far off.", "The remaining notes are on the crystal's structure and ground state.", "The magnetic order is undecided, since the lowest states are too close to rank with confidence.", "The gap depends on the order: in r²SCAN+rVV10 and on the same k-points, another state, with opposed spins and no net moment, has a gap that is 0.20 eV wider."]}, "run_times": {"this_property": ["HSE06 single point (9 atoms, 4×4×4 k-mesh, spin-polarised): 11 s on 16 vCPUs (AMD EPYC).", "HSE06 DFPT permittivity and Born charges with their ground state (9 atoms, 4×4×4 k-mesh, further k-points of its own for the field's response, spin-polarised): 2.6 min on 16 vCPUs (AMD EPYC).", "Together these used 44 vCPU-minutes."]}}